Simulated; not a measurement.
{"formula": "AuGaTe", "space_group": "P2_1/c", "property": "dielectric response", "method": {"name": "r²SCAN perturbation theory for the field, and r²SCAN+rVV10 finite displacements for the vibrations, at 0 K", "program": "dft"}, "notes": ["In our tests on crystals that have gaps under 1.5 eV and no Pb or Bi, the electronic permittivity was up to 40% off.", "The indices and the reflectance, at normal incidence, hold well below the gap and above the vibrations, and the polarisability is by Clausius and Mossotti's relation. A single permittivity is a mean over directions, and the single index and the reflectance follow from the mean electronic permittivity. The principal indices are listed lowest first, and the birefringence is their spread.", "Tensors have x along a and y in the plane of a and b, and a Born tensor is that of the atom at its site's listed position, with a row for each direction of the field.", "The listed frequencies are harmonic, at Γ and transverse, with each degenerate set given once. Stability away from Γ wasn't calculated.", "The values leave out spin–orbit coupling.", "The remaining notes are on the crystal's structure and ground state.", "Without spin–orbit coupling, a narrow gap in r²SCAN+rVV10 of a compound of Sb, Te, Hg or Tl can be too wide as well as too narrow."], "caution": "Some of these results are doubtful; see the notes after them.", "values": {"static_permittivity": 24.8, "electronic_permittivity": 19.4, "ionic_permittivity": 5.47, "refractive_index": 4.4, "principal_refractive_indices": [3.199, 4.793, 4.987], "birefringence": 1.788, "reflectance_below_the_gap": 0.396, "electronic_polarisability_Å3_per_formula_unit": 15.4, "static_permittivity_tensor": [[27.5, 0, 0.4], [0, 32.8, 0], [0.4, 0, 14.3]], "electronic_permittivity_tensor": [[22.9, 0, 0.8], [0, 24.9, 0], [0.8, 0, 10.3]], "born_charges_e": [{"site": "Au", "mean": -0.75, "tensor": [[-0.56, 0.49, 0.1], [-0.11, -0.79, -0.86], [0.05, -0.24, -0.91]]}, {"site": "Ga", "mean": 2.98, "tensor": [[3.28, 0.62, 0.02], [0.55, 3.31, -0.17], [0.03, -0.31, 2.35]]}, {"site": "Te", "mean": -2.23, "tensor": [[-2.72, -0.59, -0.13], [-0.87, -2.52, -0.25], [-0.09, -0.03, -1.44]]}], "infrared_active_frequencies_cm-1": [51, 75, 76, 86, 88, 138, 140, 145, 148, 169, 172, 176, 186, 231, 247], "permittivity_that_each_adds": [0.85, 0.21, 0.01, 0.17, 0.42, 0.58, 0.01, 0.67, 0.31, 0.06, 0.4, 0.73, 0.74, 0.14, 0.18], "other_optical_frequencies_cm-1": [25, 26, 52, 57, 70, 75, 78, 78, 137, 142, 143, 163, 163, 168, 179, 184, 231, 246], "highest_polar_longitudinal_frequency_cm-1": 251}, "structure": {"cell": {"a": 6.75, "b": 6.588, "c": 7.493, "beta": 115.87}, "sites": [["Au", "4e", 0.2329, 0.238, 0.2467], ["Ga", "4e", 0.1192, 0.6064, 0.7965], ["Te", "4e", 0.3535, 0.6201, 0.1992]], "relaxed_in": "r²SCAN+rVV10", "starting_structure": "a calculated one from the Alexandria database"}, "ground_state": {"method": "r²SCAN+rVV10", "program": "dft", "energy_above_hull_meV_per_atom": 34, "magnetic_order": "none"}, "notes_on_the_results": {"notes": ["The least direct gap is only 0.64 eV in r²SCAN+rVV10, whose gaps are usually too narrow, so the electronic permittivity and the figures that grow with it may be too large. In our tests r²SCAN's ε∞ was 7% above measurement in GaAs, but 29% in Cu₂O, whose band edge has d states.", "Of the 5.47 that the ions add to the mean permittivity, 0.85 comes from the vibration at 51 cm⁻¹ (kinetic energy 95% Au), 0.74 from that at 186 cm⁻¹ (68% Ga and 26% Te) and 0.73 from that at 176 cm⁻¹ (70% Ga, 19% Te and 12% Au). The polar vibrations' mean frequency, weighted by what each adds and taken over inverse squares, is 97 cm⁻¹.", "The lowest optical vibration's kinetic energy is 59% Au, 27% Te and 14% Ga, and the highest one's 85% Ga and 15% Au.", "The structure's symmetry forbids piezoelectricity."], "on_the_method": {"known_error": "In our tests against measurements, in r²SCAN, electronic permittivities over 5, in transition metals' compounds, were typically 16% too high (12 crystals), and static ones from 20 to 40 were 16% off (20, mostly measured at room temperature)."}}, "run_times": {"this_property": ["r²SCAN+rVV10 finite-difference Γ-point phonons with their ground state (12 atoms, 120 k-points): 2.4 min on 16 vCPUs (AMD EPYC).", "r²SCAN DFPT permittivity and Born charges with their ground state (12 atoms, 120 k-points, 400-point k-mesh for the density and further k-points of its own for the field's response): 2.0 min on 16 vCPUs (AMD EPYC).", "Together these used 70 vCPU-minutes."]}}